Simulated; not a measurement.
{"formula": "EuRh2P2", "space_group": "I4/mmm", "property": "orbital make-up of the electronic states", "method": {"name": "r²SCAN, with Löwdin's projections of the states", "program": "our DFT code", "known_error": "In our tests on 61 crystals, our DFT code and VASP agreed within 0.05 eV on a centre and 1 point on a share nine times in ten, but another choice of orbitals often changes a share by 10 to 60% of itself, and typically moves a centre by 0.1 eV, or by 0.3 for an early metal's d and 0.7 for a metal's p."}, "notes": ["Our DFT code projects the states on free atoms' orbitals, made orthogonal by Löwdin's method, and our own script averages over energy, so counts and shares are approximate.", "A shell's centre is the mean energy of the middle 80% of its filled states, over all its element's atoms, and its marks are the means around their 10% and 90% points. Its count includes its share of the bonds, so a formally empty shell has one too.", "Energies are from the Fermi level, and states are counted down to −12 eV, or −17 for Eu 5d and P 3p. A shell may have gaps between its marks, so its centre is a mean and needn't be a level. Weight in a distant band can pull a mark far out, and the centre too.", "Densities of states are of both spins, and are converged to about 5%, except beside narrow peaks and in dips. Those at the Fermi level are averaged over about 0.1 eV, so beside a steep edge they take in its tail.", "The rest of the states lies in shells that aren't named, such as most elements' outer s, or in no orbital, as between the atoms. Most metals' empty p shells aren't projected on, so their neighbours' counts and shares take in part of that weight.", "The d shell of Eu is wide enough to take in part of the neighbours' states, so its weight in the filled states and at the Fermi level can be too high.", "These states are calculated without spin–orbit coupling, which would split Eu 4f.", "The remaining notes are on the crystal's structure and ground state.", "A real form can lie above another if it is made at high pressure or temperature. DFT can also misrank two forms, as r²SCAN puts rutile above anatase, and hcp Co above bcc.", "r²SCAN can make the volume of a compound of divalent Eu 5% too small.", "r²SCAN puts europium's filled 4f states too high, which often closes a gap.", "r²SCAN can choose the wrong magnetic order in a metal."], "values": {"filled_shells": {"Eu 5d": {"electrons_per_atom": 2.0, "centre_eV": null, "lower_mark_eV": null, "upper_mark_eV": -0.6}, "Eu 4f": {"electrons_per_atom": 6.7, "centre_eV": -0.52, "lower_mark_eV": -0.7, "upper_mark_eV": -0.3}, "Rh 4d": {"electrons_per_atom": 8.3, "centre_eV": -3.41, "lower_mark_eV": -6.0, "upper_mark_eV": -1.3}, "P 3p": {"electrons_per_atom": 3.4, "centre_eV": -5.17, "lower_mark_eV": -7.5, "upper_mark_eV": -1.7}}, "states_at_the_fermi_level_per_eV_per_atom": 0.78, "mean_states_per_eV_per_atom_in_ranges_from_the_fermi_level": {"−1.5 to 0 eV": 1.32, "−0.3 to 0 eV": 0.9, "0 to 0.3 eV": 0.67, "0 to 1.5 eV": 0.47}, "shares_at_the_fermi_level_percent": {"Rh 4d": 47, "Eu 4f": 24, "P 3p": 14, "Eu 5d": 9, "the rest": 5}, "states_at_the_fermi_level_per_eV_per_atom_of_its_element": {"Eu 5d": 0.35, "Eu 4f": 0.95, "Rh 4d": 0.93, "P 3p": 0.28}}, "structure": {"cell": {"a": 4.014, "c": 9.911}, "sites": [["Eu", "2a", 0, 0, 0], ["Rh", "4d", 0, 0.5, 0.25], ["P", "4e", 0, 0, 0.3846]], "relaxed_in": "r²SCAN", "starting_structure": "a calculated one from the Materials Project"}, "ground_state": {"method": "r²SCAN", "program": "our DFT code", "energy_above_hull_meV_per_atom": 70, "magnetic_order": "antiferromagnetic"}, "notes_on_the_results": {"notes": ["Part of Eu 5d lies far down, among the s bands, which pull its lower mark down to −12.0 eV, and can pull its centre too, which comes out at −4.18 eV, so neither is given as a value.", "Within 1.5 eV of the Fermi level the density of states, per eV and atom and averaged over about 0.1 eV, is highest (4.31) at −0.55 eV. It stays above half of that from −0.68 to −0.38 eV. Within 1.5 eV of the Fermi level it is lowest (0.27) at +1.10 eV.", "The remaining notes are on the crystal's structure and ground state.", "The crystal lies 70 meV per atom above another structure of this formula, one built by analogy with a form of EuIr₂P₂, in space group P3_221."]}, "run_times": {"this_property": ["Our DFT code, r²SCAN single point with density of states (10 atoms, 324 k-points, 1,792-point k-mesh for the density of states, spin-polarised): 34 s on 16 vCPUs (AMD EPYC)."]}}